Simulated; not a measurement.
{"formula": "CaAg4Zn", "space_group": "Pmma", "property": "orbital make-up of the electronic states", "method": {"name": "r²SCAN, with Löwdin's projections of the states", "program": "our DFT code", "known_error": "In our tests on 61 crystals, our DFT code and VASP agreed within 0.05 eV on a centre and 1 point on a share nine times in ten, but another choice of orbitals often changes a share by 10 to 60% of itself, and typically moves a centre by 0.1 eV, or by 0.3 for an early metal's d and 0.7 for a metal's p."}, "notes": ["Our DFT code projects the states on free atoms' orbitals, made orthogonal by Löwdin's method, and our own script averages over energy, so counts and shares are approximate.", "A shell's centre is the mean energy of the middle 80% of its filled states, over all its element's atoms, and its marks are the means around their 10% and 90% points. Its count includes its share of the bonds, so a formally empty shell has one too.", "In our tests against measurement (in arXiv:1505.05245 and arXiv:2007.11150), r²SCAN put the d states of Zn and Cd 1.6 to 3.2 eV too high.", "Energies are from the Fermi level, and states are counted down to −12 eV, or −17 for Zn 3d. A shell may have gaps between its marks, so its centre is a mean and needn't be a level. Weight in a distant band can pull a mark far out, and the centre too.", "Densities of states are of both spins, and are converged to about 5%, except beside narrow peaks and in dips. Those at the Fermi level are averaged over about 0.1 eV, so beside a steep edge they take in its tail.", "The empty d shell of Ca is projected on for the shares, and not for the counts.", "The d shell of Ca is wide enough to take in part of the neighbours' states, so its weight at the Fermi level can be too high."], "caution": "Some of these results are doubtful; see the notes after them.", "structure": {"cell": {"a": 7.994, "b": 4.051, "c": 7.276}, "sites": [["Ca", "2e", 0.25, 0, 0.3817], ["Ag", "2a", 0, 0, 0], ["Ag", "2f", 0.25, 0.5, 0.0495], ["Ag", "4j", 0.0521, 0.5, 0.6912], ["Zn", "2e", 0.25, 0, 0.7841]], "relaxed_in": "r²SCAN", "starting_structure": "a calculated one from the Alexandria database"}, "values": {"filled_shells": {"Ag 4d": {"electrons_per_atom": 9.9, "centre_eV": -5.0, "lower_mark_eV": -6.1, "upper_mark_eV": -4.0}, "Zn 3d": {"electrons_per_atom": 10.0, "centre_eV": -7.89, "lower_mark_eV": -8.0, "upper_mark_eV": -7.0}}, "states_at_the_fermi_level_per_eV_per_atom": 0.38, "mean_states_per_eV_per_atom_in_ranges_from_the_fermi_level": {"−1.5 to 0 eV": 0.29, "−0.3 to 0 eV": 0.33, "0 to 0.3 eV": 0.4, "0 to 1.5 eV": 0.4}, "shares_at_the_fermi_level_percent": {"Ca 3d": 22, "Ag 4d": 8, "the rest": 70}, "states_at_the_fermi_level_per_eV_per_atom_of_its_element": {"Ca 3d": 0.5, "Ag 4d": 0.044, "Zn 3d": 0.004}}, "ground_state": {"method": "r²SCAN", "program": "our DFT code", "energy_above_hull_meV_per_atom": 68, "magnetic_order": "none"}, "notes_on_the_results": {"notes": ["Within 1.5 eV of the Fermi level the density of states, per eV and atom and averaged over about 0.1 eV, is highest (0.47) at +0.70 eV. Within 1.5 eV of the Fermi level it is lowest (0.25) at −1.15 eV.", "The rest of the states lies in shells that aren't named, such as most elements' outer s, or in no orbital, as between the atoms. At the Fermi level it is so large that the named shells are a poor description. Most metals' empty p shells aren't projected on, so their neighbours' counts and shares take in part of that weight."]}, "run_times": {"this_property": ["Our DFT code, r²SCAN single point with density of states, 2 runs (12 atoms, 225 k-points, 1,296-point k-mesh for the density of states): 50 to 73 s each on 16 vCPUs (Intel Xeon).", "Of these, the runs added for the analysis of the shells (methods run: r²SCAN) used 19 vCPU-minutes.", "Of these, the runs added for the analysis of the Fermi level (methods run: r²SCAN) used 13 vCPU-minutes.", "A calculation may also rest on runs that weren't added for it."]}}